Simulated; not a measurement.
{"formula": "Cs3Eu2Cl9", "space_group": "P-3m1", "property": "effective masses", "method": {"name": "r²SCAN+rVV10 without spin–orbit coupling or phonons, as the bare bands' conductivity masses, averaged over each edge's carriers at 300 K", "program": "The DFT code and BoltzTraP2 26.3.1"}, "notes": ["A carrier's mass is the harmonic mean over directions.", "The distance to the next band is the least at one k-point, among the states within 0.1 eV of the edge.", "A density-of-states mass is that of one band with both spins which would hold as many carriers.", "Spin–orbit coupling on its heavy atoms can change the masses markedly.", "Spin–orbit coupling splits a degenerate valence top, and can make the holes' density-of-states mass lighter.", "The moments are held in their order, which a real crystal may have lost at 300 K. Another order, even of nearly the same energy, can halve or double a heavy mass.", "The remaining notes are on the crystal's structure and ground state.", "r²SCAN puts Eu's filled 4f levels too high, which narrows the gap of a compound of divalent Eu or closes it, and its volume can be 5% too small. It also binds trivalent Eu too weakly, by about 0.6 eV for each Eu atom beyond its usual error, in our test against measurement.", "Beside the open 4f shell of trivalent Ce, Eu or Yb, the gap in r²SCAN+rVV10 usually opens at the 4f levels, and was 4 to 8 times too narrow in our tests on five oxides.", "r²SCAN+rVV10 can choose the wrong magnetic order, or give one to a crystal that really has none."], "caution": "Some of these results are doubtful; see the notes after them.", "values": {"electron_mass_mₑ": 5.6, "electron_masses_by_direction_mₑ": {"in the ab plane": 5.1, "along c": 6.9}, "electron_density_of_states_mass_mₑ": 3.1, "effective_density_of_conduction_states_at_300_K_per_cm3": 1.4e+20, "conduction_bottom_at": "Γ", "distance_to_the_next_conduction_band_of_its_spin_eV": 0.15, "distance_to_the_conduction_bottom_of_the_other_spin_eV": 4.04, "hole_mass_mₑ": 3.0, "hole_masses_by_direction_mₑ": {"in the ab plane": 2.1, "along c": 14}, "hole_density_of_states_mass_mₑ": 3.5, "effective_density_of_valence_states_at_300_K_per_cm3": 1.6e+20, "valence_top_at": "Γ", "distance_to_the_next_valence_band_of_its_spin_eV": 0.0, "distance_to_the_valence_top_of_the_other_spin_eV": 0.27}, "structure": {"cell": {"a": 7.538, "c": 9.242}, "sites": [["Cs", "1a", 0, 0, 0], ["Cs", "2d", "1/3", "2/3", 0.3511], ["Eu", "2d", "1/3", "2/3", 0.8164], ["Cl", "3e", 0.5, 0, 0], ["Cl", "6i", 0.1633, 0.8367, 0.6718]], "relaxed_in": "r²SCAN+rVV10", "starting_structure": "a calculated one, made by putting other elements into a structure from the Materials Project or the Crystallography Open Database and relaxing it with the learned potential PET-OMat"}, "ground_state": {"method": "r²SCAN+rVV10", "program": "dft", "energy_above_hull_meV_per_atom": 32, "magnetic_order": "ferromagnetic", "kind_of_order_is_decided_in_this_method": false}, "notes_on_the_results": {"notes": ["Two bands of one spin meet at the valence top, to within 5 meV.", "HSE06 puts the valence top at A, so the holes' masses may differ from these.", "The gap of these bands, 0.17 eV, is well under HSE06's, 2.23, so their edges may be other states than the real ones, or have other shapes.", "The remaining notes are on the crystal's structure and ground state.", "The crystal's relaxation began in space group P321 with 14 atoms in the primitive cell, and ended within 0.03 Å of the higher symmetry of space group P-3m1.", "Another structure of this formula, one built by analogy with a form of Cs₃Y₂Cl₉, in space group R-3c, lies 16 meV per atom below the crystal.", "Its Eu has a moment of about 6 μB, which marks it as trivalent, or nearly so. The real trivalent ion has no moment in its ground state, since its orbital moment, which is left out here, cancels its spin. r²SCAN+rVV10 also puts its one empty majority-spin 4f level at or just above the Fermi level, which closes any real gap or makes it far too narrow.", "The magnetic order is undecided, since the lowest states are too close to rank with confidence."], "on_the_method": {"known_error": "We have no test on magnets or on bands as narrow as its electrons', whose masses depend strongly on the functional, and whose real carriers often hop as small polarons."}}, "run_times": {"this_property": ["r²SCAN+rVV10 single point with band energies, 5 runs (14 atoms, 100 k-points, spin-polarised): from 21 s (bands at 24 k-points) to 2.4 min (bands at 320 k-points) on 16 vCPUs, summing to 7.3 min.", "BoltzTraP2, band interpolation and Boltzmann transport (14 atoms, 16 bands, 235 irreducible k-points): 5 s on 4 vCPUs (AMD EPYC).", "Together these used 2.0 vCPU-hours."]}}